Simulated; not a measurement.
{"formula": "MgNb2O4", "space_group": "Pbcm", "property": "Seebeck coefficient against doping and temperature", "of": {"carriers": "holes"}, "method": {"name": "Boltzmann equation at a constant relaxation time, on HSE06's bands with spin–orbit coupling, as our own script fitted them to its levels and r²SCAN's", "program": "The DFT code and BoltzTraP2 26.3.1", "known_error": "In our only tests with gaps over 1 eV in r²SCAN, on three oxides and TiCoSb, whose gaps reach 2.2 eV, it fell short of all 14 measured coefficients, typically by a third. Our checks add no k-points between the lines that a note describes, so a value can occasionally be off by several times what they show, above all where many bands cross near an edge, as in a supercell."}, "notes": ["Each mass is that of one parabolic band with as many holes and the same conductivity or Seebeck coefficient.", "The values without an axis are for grains of all orientations side by side.", "While one sign of carrier conducts, the coefficient depends on how the relaxation time changes with energy, and not on its length. The second set of values has scattering in proportion to the density of states, which in doped crystals missed measurements by more, nearly always falling short, and sometimes had the wrong sign.", "Doping only moves the Fermi level in the static crystal's bands, which is crude at 10²¹ per cm³. Phonon drag and polarons are left out, and whether the crystal can be so doped or so heated isn't calculated.", "The remaining notes are on the crystal's structure and ground state.", "The crystal lies 37 meV per atom above another structure of this formula, one from our own calculations in space group Pnnm.", "The gap in r²SCAN is typically 20 to 30% too narrow, by our tests."], "caution": "Some of these results are doubtful; see the notes after them.", "values": {"net_doping_per_cm3": [1e+18, 1e+19, 1e+20, 1e+21], "seebeck_coefficient_microvolt_per_K": {"300 K": [445, 251, 92, 22], "600 K": [537, 340, 159, 50], "900 K": [594, 396, 208, 82]}, "seebeck_coefficient_with_scattering_by_density_of_states_microvolt_per_K": {"300 K": [398, 207, 59, 3], "600 K": [485, 289, 113, 2], "900 K": [536, 339, 152, 10]}, "seebeck_coefficient_by_axis_microvolt_per_K": {"a": {"300 K": [445, 251, 92, 25], "600 K": [537, 340, 159, 61], "900 K": [596, 399, 212, 99]}, "b": {"300 K": [444, 250, 91, 15], "600 K": [536, 340, 158, 33], "900 K": [590, 392, 203, 50]}, "c": {"300 K": [445, 251, 92, 23], "600 K": [537, 340, 159, 50], "900 K": [594, 397, 209, 84]}}, "conductivity_over_relaxation_time_1e18_per_ohm_m_s": {"300 K": [0.04, 0.4, 3.8, 29], "600 K": [0.038, 0.38, 3.7, 28], "900 K": [0.036, 0.36, 3.5, 27]}, "conductivity_over_relaxation_time_by_axis_1e18_per_ohm_m_s": {"a": {"300 K": [0.044, 0.44, 4.2, 32], "600 K": [0.042, 0.42, 4.0, 32], "900 K": [0.04, 0.4, 3.9, 32]}, "b": {"300 K": [0.032, 0.32, 3.0, 22], "600 K": [0.03, 0.3, 2.9, 21], "900 K": [0.028, 0.28, 2.7, 19]}, "c": {"300 K": [0.045, 0.44, 4.2, 33], "600 K": [0.042, 0.42, 4.1, 32], "900 K": [0.04, 0.4, 3.9, 31]}}, "undoped_seebeck_coefficient_microvolt_per_K": {"900 K": 319}, "undoped_seebeck_coefficient_with_scattering_by_density_of_states_microvolt_per_K": {"900 K": 1029}, "undoped_seebeck_coefficient_by_axis_microvolt_per_K": {"a": {"900 K": 537}, "b": {"900 K": null}, "c": {"900 K": 468}}, "undoped_conductivity_over_relaxation_time_1e18_per_ohm_m_s": {"900 K": 3e-05}, "undoped_conductivity_over_relaxation_time_by_axis_1e18_per_ohm_m_s": {"a": {"900 K": 3e-05}, "b": {"900 K": 3e-05}, "c": {"900 K": 3.1e-05}}, "undoped_carriers_of_each_sign_per_cm3": {"900 K": 540000000000000.0}, "fermi_level_below_the_valence_band_top_eV": {"300 K": [-0.07, 0.0, 0.1, 0.44], "600 K": [-0.19, -0.07, 0.08, 0.43], "900 K": [-0.34, -0.16, 0.04, 0.4]}, "conductivity_mass_in_electron_masses": {"300 K": [0.7, 0.7, 0.74, 0.96], "600 K": [0.74, 0.74, 0.77, 0.99], "900 K": [0.78, 0.79, 0.81, 1.0]}, "seebeck_mass_in_electron_masses": {"300 K": [0.68, 0.68, 0.7, 0.73], "600 K": [0.7, 0.7, 0.71, 0.84], "900 K": [0.73, 0.73, 0.74, 0.95]}, "highest_power_factor_over_relaxation_time_1e10_W_per_m_K2_s": {"300 K": 3.4, "600 K": 9.4, "900 K": 18}, "doping_at_that_power_factor_per_cm3": {"300 K": 5e+19, "600 K": 2e+20, "900 K": 1e+21}, "seebeck_coefficient_at_that_power_factor_microvolt_per_K": {"300 K": 136, "600 K": 131, "900 K": 82}, "with_a_coefficient_of_at_least_100_microvolt_per_K": {"highest_power_factor_over_relaxation_time_1e10_W_per_m_K2_s": {"900 K": 18}, "doping_at_that_power_factor_per_cm3": {"900 K": 4e+20}, "seebeck_coefficient_at_that_power_factor_microvolt_per_K": {"900 K": 122}}, "gap_of_these_bands_eV": 2.01}, "structure": {"cell": {"a": 4.997, "b": 11.007, "c": 5.773}, "sites": [["Mg", "4d", 0.1876, 0.0034, 0.25], ["Nb", "4c", 0.344, 0.25, 0], ["Nb", "4d", 0.1603, 0.7443, 0.25], ["O", "4d", 0.477, 0.866, 0.25], ["O", "4d", 0.4948, 0.1298, 0.25], ["O", "8e", 0.0082, 0.1267, 0.5032]], "relaxed_in": "r²SCAN", "starting_structure": "a guess, made by putting other elements into another crystal's structure, and relaxing or resizing it with learned potentials"}, "ground_state": {"method": "r²SCAN", "program": "dft", "energy_above_hull_meV_per_atom": 37, "magnetic_order": "none"}, "notes_on_the_results": {"notes": ["The bands are r²SCAN's, corrected by a fit to HSE06's own levels at 38 k-points. Near the edges the fit misses a point that is left out of it by about 3 meV, on average.", "The bands have a gap of 2.01 eV, against a gap of 1.48 eV in r²SCAN with spin–orbit coupling.", "Within 0.3 eV of their top, the valence bands have maxima at Γ (one valley).", "The sums count the calculated bands' states within 1.2 eV of the band edges, with BoltzTraP2's limit on the Fermi function's argument (fd._FD_XMAX) set to 60. For the second set, our script finds the mean squared velocity at each energy in bins of 0.005 meV, on up to eight randomly shifted k-meshes.", "BoltzTraP2 interpolated the bands from 891 k-points that symmetry leaves distinct, and misses further points near the edges by about 1 meV. The crystal's lattice planes lie up to 11.0 Å apart, so each k-point near a band edge was put on a line of 16 across the zone, at right angles to those planes. As a check, the sums were repeated with lines of half as many, and with a Fourier series that is smoother from one line to the next, each time with other random shifts. That changes the given tables of Seebeck coefficients and conductivities by 5% or less, with a coefficient's size taken as at least 86 μV/K and at most 500. Any that it changes by over 5%, or doesn't give, is null, as is an axis's coefficient wherever its conductivity is. So is any mass or power factor that rests on one, or itself changes by over 10%, or whose best doping isn't settled.", "The undoped values hang on the gap, and the coefficient above all on the assumption that electrons and holes have the same relaxation time. At 900 K they hold only for a perfect crystal, since a real one's defects can outnumber so few carriers. At 300 and 600 K so few carriers cross the gap that they aren't given.", "The highest power factor is sought among the dopings of 10¹⁷ to 10²¹ per cm³ that give the coefficient the carriers' own sign, and leave the Fermi level within 0.5 eV of the gap. At 900 K it is still rising at one of those limits. At 900 K its coefficient is under 100 μV/K in size, so the carriers' own conduction of heat would leave a poor thermoelectric."]}, "run_times": {"this_property": ["r²SCAN+SOC single point with band energies, 8 runs (28 atoms, 36 k-points): from 24 s (bands at 8 k-points) to 1.7 min (bands at 53 k-points) on 16 vCPUs (Intel Xeon), summing to 6.5 min.", "Gaussian-process model of a hybrid's correction to the bands, 3 runs: 1 to 2 s each on 4 vCPUs (AMD EPYC), summing to 4 s.", "HSE06+SOC single point with band energies, 5 runs (28 atoms, 18 k-points, bands at 6 k-points, light settings): 96 s to 3.1 min each on 32 vCPUs (Intel Xeon), summing to 12 min.", "r²SCAN+SOC single point with band energies, 12 runs (28 atoms, 36 k-points): from 46 s to 3.3 min (both of those: bands at 57 k-points) on 16 vCPUs (Intel Xeon), summing to 23 min.", "BoltzTraP2, band interpolation and Boltzmann transport, 3 runs (28 atoms): from 18 s (15 bands, 482 irreducible k-points) to 27 s (16 bands, 891 irreducible k-points) on 4 vCPUs (Intel Xeon), summing to 66 s.", "BoltzTraP2, band interpolation and search for valleys (28 atoms, 16 bands, 212 irreducible k-points): 4 s on 4 vCPUs (Intel Xeon).", "Together these used 15 vCPU-hours."]}}